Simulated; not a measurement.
{"material": "amorphous Zn₀.₈Mg₀.₂O₁ on GaN", "family": "amorphous insulators on GaN and silicon carbide", "design": {"channel": "GaN", "host": "Zn", "guest": "Mg", "share": 0.2, "nitrogen": 0}, "what": "one cell of amorphous Zn₀.₈Mg₀.₂O₁", "formula": "Mg14Zn56O70", "method": "Quenched from the melt with the learned potential PET-MAD, which also gave the vibrations, and relaxed with its cell in r²SCAN (our DFT code). The gap with vibrations is from one snapshot, so its difference from the gap at rest is noisy. A gap is at Γ. It passes over one filled level for every 20 anions, and up to as many empty ones that are spread over fewer than ten atoms. The optical permittivity is from r²SCAN in VASP.", "check_against_measurements": {"summary": "Barriers for holes were compared with 18 photoemission values from three groups, mostly of simple oxides on GaN. A change of insulator within one group's values was 0.63 eV off, against 1.03 eV for predicting no change, but among the metal oxides alone it was hardly better than predicting no change. Barriers for electrons failed the same check (1.6 eV off, no better than no change), and oxynitrides, the interface's own dipole and the other properties are unchecked.", "properties": {"barrier for holes": {"bar": "missed, with an error in a change of 0.63 eV, where 0.5 was allowed and predicting no change gives 1.03", "least_change_taken_as_resolved": "0.65 eV"}}, "failed": {"barrier for electrons": "an error in a change of 1.63 eV, against a bar of 0.50 and 1.60 for predicting no change"}}, "known_limit": "Against 12 measured cases on GaN and SiC, ten of this method's conduction edges were within about 0.8 eV, as often high as low. MgO's was about 3 eV too low, and that of an oxide of Al and Ti 1.5 eV too high. So a change in the barrier for electrons between insulators was no better than predicting none.", "caveats": ["By our own rule, a cell is partly crystallised if its cations' strongest Bragg peak is over half a perfect crystal's. Glassy ones have 0.15 to 0.4 of it, and some lie between.", "The hybrid's gaps of these glasses can miss those of real films by about 2 eV either way. Silica's is 9.9 eV against a measured 8.9 (Afanas'ev and Stesmans, 2000), and MgO's barriers on GaN are 2.3 eV for holes and 0.1 for electrons, against a measured 1.2 and 2.8 (Supardan and colleagues, 2019)."], "quench_ps": 15.3, "partly_crystallised": false, "density_g_cm3": 4.827, "optical_permittivity_zz": 3.806, "gap_ev": {"r2scan": 1.557, "hse06": 2.732, "dielectric_dependent_pbe0": 3.574, "dielectric_dependent_pbe0_with_vibrations": 3.268}, "cations": {"Mg": {"anions_around": 4.357, "median_bond_angstrom": 1.997}, "Zn": {"anions_around": 3.875, "median_bond_angstrom": 1.979}}, "largest_force_left_ev_angstrom": 0.029, "structure_from_learned_potential": {"lattice_angstrom": [[12.067, 0.0, 0.0], [0.0, 12.067, 0.0], [0.0, 0.0, 12.067]], "sites_fractional": [["O", 0.5121, 0.5348, 0.546], ["O", 0.7181, 0.4607, 0.6661], ["Zn", 0.3294, 0.0055, 0.6937], ["Zn", 0.5911, 0.585, 0.6784], ["O", 0.9631, 0.7503, 0.1572], ["Zn", 0.8379, 0.8443, 0.1765], ["O", 0.9954, 0.1266, 0.1781], ["O", 0.2073, 0.1869, 0.277], ["O", 0.1008, 0.2238, 0.4931], ["O", 0.7656, 0.3971, 0.401], ["Zn", 0.9961, 0.7652, 0.6932], ["O", 0.836, 0.4931, 0.9429], ["O", 0.6023, 0.2909, 0.527], ["Zn", 0.7618, 0.4136, 0.0688], ["Zn", 0.8695, 0.2536, 0.2051], ["Zn", 0.9087, 0.3529, 0.4689], ["Zn", 0.2465, 0.4012, 0.8157], ["O", 0.5205, 0.1445, 0.8916], ["Mg", 0.9796, 0.4018, 0.9606], ["O", 0.7967, 0.9882, 0.1151], ["Zn", 0.4503, 0.6506, 0.2023], ["Zn", 0.0421, 0.3815, 0.7218], ["O", 0.3755, 0.7862, 0.1698], ["Zn", 0.1948, 0.543, 0.116], ["O", 0.0308, 0.0596, 0.9334], ["Zn", 0.3678, 0.1629, 0.2569], ["Zn", 0.0381, 0.4371, 0.2612], ["O", 0.662, 0.1182, 0.688], ["Mg", 0.6659, 0.639, 0.1143], ["O", 0.5, 0.9447, 0.0208], ["Zn", 0.4986, 0.897, 0.8587], ["Zn", 0.7597, 0.7426, 0.5342], ["O", 0.3988, 0.0107, 0.29], ["O", 0.2229, 0.946, 0.8037], ["Zn", 0.2724, 0.7917, 0.7737], ["O", 0.319, 0.4929, 0.7089], ["Mg", 0.7911, 0.5444, 0.3319], ["O", 0.3229, 0.3159, 0.5115], ["O", 0.538, 0.8177, 0.4447], ["Mg", 0.5479, 0.9807, 0.3903], ["O", 0.4449, 0.2031, 0.1163], ["Zn", 0.4596, 0.4594, 0.0238], ["Zn", 0.5384, 0.6397, 0.4173], ["O", 0.7418, 0.7686, 0.0471], ["Zn", 0.1771, 0.9944, 0.9537], ["O", 0.4623, 0.0795, 0.4869], ["Zn", 0.9162, 0.999, 0.8225], ["O", 0.9649, 0.3071, 0.3213], ["O", 0.6024, 0.6655, 0.2593], ["Zn", 0.9154, 0.5945, 0.0735], ["Mg", 0.4958, 0.8092, 0.6026], ["Zn", 0.0663, 0.1763, 0.8225], ["Zn", 0.6567, 0.7985, 0.3263], ["Mg", 0.2416, 0.5884, 0.3637], ["Zn", 0.5851, 0.2788, 0.9429], ["O", 0.3996, 0.5718, 0.3334], ["Zn", 0.0823, 0.7671, 0.051], ["O", 0.6897, 0.3105, 0.8275], ["Zn", 0.1441, 0.1318, 0.1335], ["Zn", 0.4042, 0.2345, 0.8151], ["Mg", 0.5694, 0.2761, 0.1938], ["O", 0.8861, 0.8423, 0.7938], ["Mg", 0.0456, 0.1633, 0.3364], ["O", 0.8076, 0.0878, 0.9025], ["O", 0.3371, 0.7587, 0.625], ["Zn", 0.8456, 0.5333, 0.6289], ["O", 0.2278, 0.0358, 0.5648], ["O", 0.5113, 0.6071, 0.0539], ["O", 0.7049, 0.0584, 0.4129], ["Zn", 0.3894, 0.4421, 0.5781], ["Zn", 0.018, 0.675, 0.2787], ["Zn", 0.3141, 0.7744, 0.0225], ["Mg", 0.4657, 0.9162, 0.1779], ["O", 0.8276, 0.2188, 0.5509], ["O", 0.6013, 0.3746, 0.0657], ["Zn", 0.841, 0.9482, 0.4206], ["Zn", 0.2012, 0.3092, 0.4011], ["O", 0.7084, 0.6146, 0.4564], ["Zn", 0.7153, 0.0541, 0.2396], ["O", 0.9698, 0.0443, 0.4262], ["Zn", 0.9747, 0.1511, 0.5631], ["Zn", 0.7, 0.2817, 0.6614], ["Zn", 0.3649, 0.4227, 0.2759], ["Zn", 0.6509, 0.4507, 0.5022], ["O", 0.1898, 0.8841, 0.0727], ["O", 0.6597, 0.9077, 0.861], ["O", 0.4575, 0.297, 0.3125], ["O", 0.7886, 0.5416, 0.1655], ["Zn", 0.1168, 0.9727, 0.6812], ["Zn", 0.0212, 0.5852, 0.5071], ["Mg", 0.3167, 0.2842, 0.0519], ["Zn", 0.6604, 0.0703, 0.8407], ["O", 0.3763, 0.1627, 0.6874], ["O", 0.8645, 0.2843, 0.0478], ["O", 0.1027, 0.4605, 0.8584], ["Zn", 0.0902, 0.9532, 0.4568], ["Zn", 0.2409, 0.613, 0.6526], ["Zn", 0.7513, 0.0602, 0.5725], ["O", 0.2066, 0.6563, 0.0023], ["Mg", 0.107, 0.6156, 0.8816], ["O", 0.08, 0.8524, 0.5833], ["Zn", 0.8228, 0.2452, 0.8854], ["O", 0.1952, 0.4409, 0.3165], ["O", 0.3751, 0.3504, 0.9135], ["Zn", 0.3198, 0.0072, 0.431], ["Zn", 0.7193, 0.4726, 0.8384], ["O", 0.816, 0.8192, 0.3355], ["O", 0.6353, 0.7383, 0.6618], ["O", 0.3234, 0.4356, 0.1171], ["O", 0.9795, 0.6862, 0.9498], ["O", 0.7125, 0.2151, 0.2446], ["Zn", 0.8459, 0.767, 0.9288], ["O", 0.9585, 0.2967, 0.8322], ["Zn", 0.2331, 0.8241, 0.2356], ["O", 0.9591, 0.5562, 0.3587], ["O", 0.2547, 0.1312, 0.0178], ["Zn", 0.4259, 0.0844, 0.0134], ["Zn", 0.7318, 0.8507, 0.7273], ["O", 0.3946, 0.7717, 0.8812], ["O", 0.1734, 0.6703, 0.2429], ["O", 0.1701, 0.27, 0.7406], ["Zn", 0.6702, 0.9186, 0.0294], ["Zn", 0.4915, 0.6512, 0.899], ["Zn", 0.5168, 0.0891, 0.6357], ["O", 0.6105, 0.9319, 0.2407], ["O", 0.0393, 0.4815, 0.1051], ["O", 0.2141, 0.8802, 0.3853], ["O", 0.7878, 0.9017, 0.5775], ["O", 0.9082, 0.6711, 0.596], ["O", 0.9776, 0.4425, 0.5879], ["O", 0.1389, 0.6992, 0.7502], ["O", 0.1751, 0.6267, 0.5039], ["Mg", 0.717, 0.2353, 0.4152], ["O", 0.5767, 0.5459, 0.8317], ["Zn", 0.4626, 0.2435, 0.4673], ["Mg", 0.9059, 0.0909, 0.0434], ["Mg", 0.2331, 0.2064, 0.6027], ["O", 0.4742, 0.9396, 0.7036], ["Zn", 0.2183, 0.7862, 0.5208], ["O", 0.9989, 0.0756, 0.7025]]}, "structure_after_r2scan": {"lattice_angstrom": [[11.743, -0.001, -0.075], [-0.001, 12.604, -0.149], [-0.075, -0.149, 11.907]], "sites_fractional": [["O", 0.5147, 0.5233, 0.5422], ["O", 0.7235, 0.4603, 0.6622], ["Zn", 0.3283, 0.0037, 0.6948], ["Zn", 0.6017, 0.5989, 0.663], ["O", 0.9686, 0.7562, 0.1736], ["Zn", 0.8289, 0.8308, 0.1907], ["O", 0.9907, 0.1296, 0.1751], ["O", 0.2046, 0.1975, 0.2732], ["O", 0.1009, 0.2194, 0.4955], ["O", 0.7626, 0.3878, 0.3966], ["Zn", 0.9953, 0.7682, 0.6903], ["O", 0.8361, 0.4964, 0.9436], ["O", 0.6062, 0.2817, 0.5332], ["Zn", 0.7566, 0.4246, 0.0684], ["Zn", 0.8712, 0.2518, 0.1991], ["Zn", 0.9126, 0.3488, 0.4713], ["Zn", 0.2452, 0.4048, 0.8162], ["O", 0.5239, 0.149, 0.8951], ["Mg", 0.9772, 0.4047, 0.9617], ["O", 0.8062, 0.9708, 0.1201], ["Zn", 0.4385, 0.653, 0.2017], ["Zn", 0.0344, 0.3782, 0.723], ["O", 0.3767, 0.7877, 0.1685], ["Zn", 0.1957, 0.546, 0.1108], ["O", 0.0338, 0.0574, 0.9316], ["Zn", 0.3666, 0.1681, 0.26], ["Zn", 0.0419, 0.4308, 0.2597], ["O", 0.6673, 0.117, 0.6939], ["Mg", 0.6599, 0.6442, 0.1206], ["O", 0.4916, 0.9495, 0.017], ["Zn", 0.4972, 0.8938, 0.8573], ["Zn", 0.7711, 0.7452, 0.5115], ["O", 0.3954, 0.0219, 0.2828], ["O", 0.2243, 0.942, 0.8043], ["Zn", 0.271, 0.7943, 0.7728], ["O", 0.3213, 0.4996, 0.7176], ["Mg", 0.7991, 0.528, 0.3328], ["O", 0.3211, 0.3156, 0.5252], ["O", 0.5129, 0.867, 0.4417], ["Mg", 0.5501, 0.0061, 0.3804], ["O", 0.4436, 0.207, 0.1179], ["Zn", 0.4551, 0.4586, 0.0311], ["Zn", 0.5552, 0.5971, 0.4013], ["O", 0.7337, 0.767, 0.052], ["Zn", 0.1803, 0.9911, 0.9575], ["O", 0.4602, 0.0915, 0.4851], ["Zn", 0.9117, 0.0012, 0.8198], ["O", 0.9696, 0.3058, 0.3208], ["O", 0.5933, 0.6777, 0.2661], ["Zn", 0.9088, 0.5933, 0.0678], ["Mg", 0.4945, 0.8203, 0.5932], ["Zn", 0.0678, 0.1767, 0.827], ["Zn", 0.6238, 0.8126, 0.3361], ["Mg", 0.2491, 0.5802, 0.3667], ["Zn", 0.5844, 0.2836, 0.9397], ["O", 0.4073, 0.5583, 0.3233], ["Zn", 0.0755, 0.7675, 0.0509], ["O", 0.6937, 0.3164, 0.8284], ["Zn", 0.1424, 0.141, 0.1285], ["Zn", 0.3966, 0.2303, 0.8178], ["Mg", 0.5725, 0.2768, 0.1943], ["O", 0.8889, 0.8473, 0.7965], ["Mg", 0.0461, 0.1632, 0.3362], ["O", 0.8073, 0.0911, 0.9117], ["O", 0.3408, 0.7576, 0.6251], ["Zn", 0.8366, 0.5437, 0.6062], ["O", 0.2254, 0.0325, 0.563], ["O", 0.5057, 0.6021, 0.0534], ["O", 0.7108, 0.0635, 0.4097], ["Zn", 0.389, 0.4401, 0.588], ["Zn", 0.0222, 0.6605, 0.2757], ["Zn", 0.311, 0.7727, 0.0184], ["Mg", 0.4549, 0.9209, 0.1749], ["O", 0.8323, 0.2211, 0.5516], ["O", 0.5968, 0.3756, 0.0687], ["Zn", 0.8442, 0.9482, 0.4214], ["Zn", 0.1961, 0.3111, 0.4105], ["O", 0.7189, 0.6002, 0.4577], ["Zn", 0.7239, 0.0523, 0.2346], ["O", 0.974, 0.0421, 0.4211], ["Zn", 0.9754, 0.1458, 0.5635], ["Zn", 0.707, 0.2742, 0.6678], ["Zn", 0.3607, 0.4127, 0.2743], ["Zn", 0.6498, 0.4306, 0.5083], ["O", 0.1872, 0.8794, 0.0691], ["O", 0.6641, 0.9066, 0.8629], ["O", 0.4609, 0.2993, 0.3171], ["O", 0.7829, 0.5489, 0.1688], ["Zn", 0.1112, 0.9695, 0.6837], ["Zn", 0.0293, 0.5777, 0.5103], ["Mg", 0.316, 0.2833, 0.0488], ["Zn", 0.6575, 0.0633, 0.846], ["O", 0.374, 0.1531, 0.6915], ["O", 0.863, 0.3057, 0.0516], ["O", 0.0978, 0.4651, 0.857], ["Zn", 0.0989, 0.9571, 0.4597], ["Zn", 0.2507, 0.6179, 0.6566], ["Zn", 0.7523, 0.0606, 0.5733], ["O", 0.2025, 0.6568, 0.0019], ["Mg", 0.0992, 0.6165, 0.8782], ["O", 0.0788, 0.8533, 0.5812], ["Zn", 0.8223, 0.2428, 0.8992], ["O", 0.1981, 0.4368, 0.3285], ["O", 0.3785, 0.349, 0.9121], ["Zn", 0.3331, 0.9917, 0.4316], ["Zn", 0.7232, 0.4742, 0.8294], ["O", 0.7939, 0.8175, 0.3535], ["O", 0.6406, 0.7463, 0.6345], ["O", 0.3141, 0.4305, 0.115], ["O", 0.969, 0.6881, 0.9525], ["O", 0.7141, 0.2059, 0.2404], ["Zn", 0.8368, 0.7752, 0.9283], ["O", 0.9594, 0.2934, 0.8368], ["Zn", 0.2291, 0.8136, 0.2368], ["O", 0.966, 0.5483, 0.3579], ["O", 0.2521, 0.1351, 0.0112], ["Zn", 0.4319, 0.0895, 0.0162], ["Zn", 0.7316, 0.8538, 0.7185], ["O", 0.398, 0.7697, 0.8805], ["O", 0.1837, 0.661, 0.2453], ["O", 0.1719, 0.2711, 0.7458], ["Zn", 0.6636, 0.9127, 0.0403], ["Zn", 0.4938, 0.6507, 0.8988], ["Zn", 0.5185, 0.0882, 0.6357], ["O", 0.6096, 0.9368, 0.2305], ["O", 0.0377, 0.4863, 0.1074], ["O", 0.219, 0.8754, 0.3858], ["O", 0.7941, 0.9118, 0.5787], ["O", 0.9115, 0.6735, 0.5873], ["O", 0.9778, 0.4449, 0.5875], ["O", 0.1378, 0.7002, 0.7508], ["O", 0.1825, 0.6273, 0.5052], ["Mg", 0.7203, 0.2301, 0.4145], ["O", 0.5985, 0.5747, 0.8201], ["Zn", 0.4591, 0.2458, 0.4724], ["Mg", 0.9105, 0.0664, 0.0453], ["Mg", 0.2334, 0.2009, 0.606], ["O", 0.4777, 0.9423, 0.703], ["Zn", 0.2166, 0.7824, 0.5185], ["O", 0.9986, 0.0763, 0.7041]]}, "run_times": ["r²SCAN and HSE06 on the channel's crystal in our DFT code (4 atoms): 11 s on 16 vCPUs (Intel Xeon).", "melt, quench and vibrations of the glass with PET-MAD, 6 runs (140 atoms): 1,102 to 3,442 s each on 4 vCPUs (AMD EPYC, Intel Xeon).", "r²SCAN relaxation of the glass in our DFT code, 6 runs (140 atoms): 348 to 850 s each on 16 vCPUs (Intel Xeon).", "levels of the glass in our DFT code, once with HSE06 and twice with dielectric-dependent PBE0, 6 runs (140 atoms): 818 to 3,682 s each on 16 vCPUs (Intel Xeon).", "melt and quench of the insulator on the channel with PET-MAD, 10 runs (327 atoms): 1,669 to 2,288 s each on 16 vCPUs (AMD EPYC).", "r²SCAN relaxation of the stack in our DFT code, 10 runs (417 atoms): 431 to 1,272 s each on 16 vCPUs (Intel Xeon)."]}